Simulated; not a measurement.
{"formula": "K2AgCoF6", "space_group": "Immm", "property": "electric field gradients and quadrupole couplings", "method": {"name": "r²SCAN+U (U = 2.3 eV on Co)", "program": "dft", "known_error": "In our tests on 74 crystals, none a known magnet or with a U, 83 quadrupole couplings lay typically 10% from the measured ones, but small ones can be far off, and in four salts with nearly degenerate d orbitals Fe's Mössbauer splittings were mostly 1.6 to 3 times too large."}, "notes": ["The gradients are for atoms at rest. Vzz is the tensor's principal value of largest size. A coupling is the size of eQVzz/h, for the isotope's tabulated quadrupole moment Q (Stone, IAEA, INDC(NDS)-0833, 2021). A site's number counts its element's sites in the structure's order.", "The gradients are those of the magnetic state, whose order, uneven filling of the orbitals or slight distortion can give a site a gradient or an asymmetry that the structure's symmetry forbids. Where it makes a site's atoms differ, the largest is given. An NQR line leaves out the hyperfine field of that order, which would split it.", "The remaining notes are on the crystal's structure and ground state.", "In our tests on five chlorides and bromides, the gap in r²SCAN with a U was up to 1.5 eV too narrow. We have tested no fluoride, whose gap may be several eV too narrow.", "r²SCAN+U can choose the wrong magnetic order, or give one to a crystal that really has none.", "With a U, an order of the d orbitals can distort a crystal far more than it really does."], "caution": "The crystal's structure or ground state is in some doubt; see the notes after the results.", "structure": {"cell": {"a": 5.991, "b": 6.023, "c": 8.5}, "sites": [["K", "4i", 0, 0, 0.2483], ["Ag", "2b", 0, 0.5, 0.5], ["Co", "2d", 0.5, 0, 0.5], ["F", "4j", 0.5, 0, 0.271], ["F", "8n", 0.2213, 0.2718, 0]], "relaxed_in": "r²SCAN+U (U = 2.3 eV on Co)", "starting_structure": "a guess, made by putting other elements into a known structure and scaling its cell"}, "values": {"sites": {"K": {"Vzz_1e21_V_per_m2": 0.123, "asymmetry": 0.75, "isotope": "39K", "quadrupole_coupling_size_MHz": 0.18, "highest_NQR_line_MHz": 0.098}, "Ag": {"Vzz_1e21_V_per_m2": 1.11, "asymmetry": 0.08}, "Co": {"Vzz_1e21_V_per_m2": 21.0, "asymmetry": 0.07, "Vzz_axis": "along b", "isotope": "59Co", "quadrupole_coupling_size_MHz": 213, "highest_NQR_line_MHz": 45.6}, "F1": {"Vzz_1e21_V_per_m2": 9.53, "asymmetry": 0.21}, "F2": {"Vzz_1e21_V_per_m2": 9.21, "asymmetry": 0.12}}}, "ground_state": {"method": "r²SCAN+U", "program": "dft", "energy_above_hull_meV_per_atom": 12, "magnetic_order": "antiferromagnetic"}, "notes_on_the_results": {"notes": ["By Löwdin's projections, Co's d orbitals hold 6.76 electrons, and dxy + dx²−y² − (dxz + dyz)/2 − dz² is +0.72, with z along the axis of Vzz. These counts move charge from anions to cations, so they compare only between sites with like neighbours, and to about 0.03 electron. A positive imbalance makes Vzz more positive, but uneven p orbitals, which aren't counted, often outweigh it.", "The remaining notes are on the crystal's structure and ground state.", "The crystal's structure is within 0.1 Å of space group Fm-3m.", "The crystal's relaxation began in space group Fm-3m with 10 atoms in the primitive cell, and didn't keep that symmetry.", "Another structure of this formula, one from OQMD in space group P-1, lies 10 meV per atom below the crystal.", "The electrons with a U may settle in several states, and this is the lowest that a search found in this cell."]}, "run_times": {"this_property": ["r²SCAN+U single point with electric field gradients (20 atoms, 144 k-points, spin-polarised): 35 s on 16 vCPUs (Intel Xeon).", "r²SCAN+U single point (20 atoms, 144 k-points, spin-polarised): 35 s on 16 vCPUs (Intel Xeon).", "Together these used 19 vCPU-minutes."]}}